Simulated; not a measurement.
{"formula": "Ba2PtZrO6", "space_group": "Fm-3m", "property": "point defect", "of": {"defect": "Zr on Pt's site"}, "method": {"name": "HSE06 supercell at one k-point, with the atoms held where r²SCAN left them after a search in PBEsol, and corrected for its size", "program": "VASP 6.6.1, with our DFT code for the band gap and the permittivities, and pydefect 0.10.1 for the correction"}, "notes": ["Where Zr has a partly filled d or f shell, its levels are less sure, since its structures and spins come from semilocal functionals, and a hybrid too can misplace such a shell.", "An electron that might trap itself beside it wasn't sought. Only the nearest neighbours are listed, so longer bonds may be left out.", "In such a compound of Pt, HSE06's gap may be too wide as well as too narrow, and the levels' depths err with it.", "The remaining notes are on the crystal's structure and ground state.", "In our tests on compounds of Rh, Ir, Pd, Pt or Au with oxygen or a halogen, the gap in r²SCAN was typically 30 to 50% narrower than HSE06's, which may itself be too wide.", "With spin–orbit coupling a gap in r²SCAN is usually too narrow, so it needn't be nearer the real one than the gap without."], "caution": "Some of these results are doubtful; see the notes after them.", "values": {"host_band_gap_eV": 3.31, "stable_charges": [0], "further_charges_may_be_stable": true, "transition_levels": []}, "structure": {"cell": {"a": 8.211}, "sites": [["Ba", "8c", 0.25, 0.25, 0.25], ["Pt", "4a", 0, 0, 0], ["Zr", "4b", 0.5, 0.5, 0.5], ["O", "24e", 0.2464, 0, 0]], "relaxed_in": "r²SCAN", "starting_structure": "a calculated one from the Alexandria database"}, "ground_state": {"method": "r²SCAN", "program": "our DFT code", "energy_above_hull_meV_per_atom": 0, "magnetic_order": "none"}, "notes_on_the_results": {"notes": ["Charges from +2 to −2 were calculated, in a supercell of 60 atoms whose images lie 10.1 Å apart. There, at one mean-value k-point, away from Γ, VASP relaxed 15 defect structures with PBEsol, and then, with r²SCAN, the best at each charge that the defect held. A relaxation stops, often at its first step in the second functional, once it is predicted to gain under 4 meV more in the first or 8 meV in the second, and that gain is counted. One that runs out of steps may have up to 50 meV left. The size correction (after Kumagai and Oba) uses a static permittivity of 19.7.", "VASP then ran HSE06 on two of the defect's structures and on the perfect cell, with the atoms held. Those are the states that were stable in r²SCAN or might become so, with any other spin that lay lowest in PBEsol but that neither of the two could hold, and the hybrid hasn't tested any other charge. The valence-band top is the perfect cell's highest level, moved by r²SCAN's step from its k-point to the true top, and the gap of 3.3 eV is HSE06's by our DFT code. These values leave out spin–orbit coupling, which narrows the ground state's gap by 0.12 eV.", "The study in r²SCAN has these doubts. A hole traps itself beside it by 0.19 eV, and in the perfect crystal by perhaps 0.27 eV, so the defect hardly binds it, and the energy and levels at a charge of +1 aren't counted. The hybrid ran only on its structures, so a level beside a charge of +1 isn't settled here either.", "The defect is neutral at every Fermi level, with no level found in the gap. No positive state was found to be stable in the gap. No negative state was found to be stable in the gap.", "Counting from the valence-band top, the study from r²SCAN's energies, in the same gap, has (+1/0) at 0.19 eV. That study's energy at a charge of +1 isn't plain r²SCAN's, whose self-interaction tends to spread a carrier. The trapped hole's energy is taken from its orbital, as calculated in the same structure without that carrier. Not all of that study's levels are settled.", "At a charge of 0, it has 6 O at 2.08 Å, where Pt had 6 O at 2.02 Å.", "In HSE06 some of the charge is in a band at a charge of +1, so that state is left out.", "These further numbers aren't settled. A state at a charge of +1 isn't counted, since some of the charge is in a band. If it is counted, then by HSE06's own states, at +1 and 0, (+1/0) lies 0.17 eV above the valence-band top. The energy of so spread a hole depends on the cell. At its one k-point, the perfect crystal's highest filled level lies 0.04 eV below the valence-band top, and the hole gains up to 0.16 eV by exchange with itself."], "on_the_method": {"known_error": "This sort of defect wasn't checked systematically, but donors' levels deeper than 0.1 eV were 0.3 eV from measured ones on average, and anion vacancies' 0.5 eV."}}, "run_times": {"this_property": ["Our DFT code, HSE06 single point (10 atoms, 4×4×4 k-mesh): 10 s on 16 vCPUs (AMD EPYC).", "Our DFT code, r²SCAN single point with band energies (10 atoms, 5×5×5 k-mesh, bands at 4 k-points): 10 s on 4 vCPUs (Intel Xeon).", "Our DFT code, r²SCAN DFPT Γ-point phonons, permittivity and Born charges with their ground state (10 atoms, 5×5×5 k-mesh, further k-points of its own for the field's response): 25 s on 16 vCPUs (AMD EPYC).", "pydefect, finite-size charge corrections, 17 runs: 1 to 4 s each on 4 vCPUs (AMD EPYC), summing to 42 s.", "Its runs, timed or not, include those on the perfect crystal, and the semilocal search for the defect's structures."]}}